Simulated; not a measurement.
{"formula": "CoPd4Cu", "space_group": "P4/mmm", "property": "magnetic moments under pressure", "method": {"name": "r²SCAN, from cells of slightly less and more volume with the shape and atoms relaxed, at 0 K", "program": "dft", "known_error": "In our tests of r²SCAN on three strongly magnetic metals, the net moment's fall with pressure was within 12% of the measured one in two of them, but three times too small in YFe₂, and in 29 crystals whose d ln m/d ln V was 1 or more, another meta-GGA found no magnetic order in half, and typically differed by a factor of two in the rest."}, "notes": ["The remaining notes are on the crystal's structure and ground state.", "r²SCAN puts the magnetic metals Cr, Fe and Co too low in energy beside many of their compounds, so one that has been made can seem unstable, most of all where that element is among its competing phases.", "r²SCAN can give a metal moments that are too large, or that the real one lacks, and can choose the wrong order."], "caution": "Some of these results are doubtful; see the notes after them.", "structure": {"cell": {"a": 2.72, "c": 11.2}, "sites": [["Co", "1a", 0, 0, 0], ["Pd", "2g", 0, 0, 0.3415], ["Pd", "2h", 0.5, 0.5, 0.158], ["Cu", "1d", 0.5, 0.5, 0.5]], "relaxed_in": "r²SCAN", "starting_structure": "a calculated one from the Alexandria database"}, "values": {"log_moment_slope_with_log_volume": -0.4, "hydrostatic_bulk_modulus_GPa": 169}, "ground_state": {"method": "r²SCAN", "program": "dft", "energy_above_hull_meV_per_atom": 5, "magnetic_order": "ferromagnetic", "kind_of_order_is_decided_in_this_method": false}, "notes_on_the_results": {"notes": ["With 2% less and more volume (steps of 0.02 in ln V), and the shape and atoms relaxed, in the same magnetic order, the pressure changes by +3.61 and −3.16 GPa, which is a bulk modulus of 169 GPa. Each 1% of volume changes a by 0.30% and c by 0.39%.", "The integral of the spin density's size, which is 0.56 μB per atom, changes by +0.60% when squeezed and by −0.99% when stretched, so d ln m/d ln V is −0.40. The net moment changes by +0.011 and −0.018 μB per formula unit.", "Its elastic constants didn't settle whether the structure is mechanically stable, and these results are for it with its symmetry kept.", "The remaining notes are on the crystal's structure and ground state.", "The magnetic order is undecided, since the lowest states are too close to rank with confidence."]}, "run_times": {"this_property": ["r²SCAN relaxation in a fixed cell, 7 runs (6 atoms, 972 k-points, spin-polarised): from 11 s (1 step) to 17 s (3 steps) on 16 vCPUs (AMD EPYC), summing to 99 s."]}}